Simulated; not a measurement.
{"formula": "Hf2MnRu", "space_group": "Fm-3m", "property": "magnetic ground state among collinear orders", "method": {"name": "r²SCAN", "program": "dft", "known_error": "On metals of V to Ni other than oxides and halides in our tests, it told rightly whether a magnet has a net moment or is an antiferromagnet in 82 of 96, made strong magnets' net moments 14% too large on average, and gave moments to 13 of 22 that have no magnetic order. Its competing phases and elements may have used any of our builds. Put on one zero, their energies agreed within 0.13 meV per atom in nine of ten, but about one magnetic run in fifty ended in another state."}, "notes": ["The moments are spins alone, and a site's is that within a sphere whose radius is about 0.4 of its atom's shortest bond.", "The values with spin–orbit coupling rest on a further run, with no atom moved and the spins started along c. All the others leave it out.", "Moments that are too large can reverse the polarisation's sign, as they do in iron.", "In our tests r²SCAN made most magnetic metals' net moments too large, a few by over half. A weak moment can be several times too large, and even a large one may not be real."], "caution": "Some of these results are doubtful; see the notes after them.", "structure": {"cell": {"a": 6.445}, "sites": [["Hf", "8c", 0.25, 0.25, 0.25], ["Mn", "4a", 0, 0, 0], ["Ru", "4b", 0.5, 0.5, 0.5]], "relaxed_in": "r²SCAN", "starting_structure": "a calculated one from the Alexandria database"}, "values": {"magnetic_order": "ferromagnetic", "kind_of_order_is_decided_in_this_method": true, "net_moment_μB_per_formula_unit": 1.17, "magnetisation_T": 0.2, "site_moments_μB": {"Hf": -0.14, "Mn": [3.18, 0.04], "Ru": [0.19, 0.09]}, "spin_polarisation_at_fermi_level_percent": -34, "with_spin_orbit": {"sizes_of_spin_moments_μB": {"Mn": {"from": 0.05, "to": 3.21}, "Ru": 0.14}, "net_spin_moment_μB_per_formula_unit": 1.19}, "without_it_on_the_same_k_points": {"sizes_of_spin_moments_μB": {"Mn": {"from": 0.05, "to": 3.2}, "Ru": {"from": 0.09, "to": 0.19}}, "net_spin_moment_μB_per_formula_unit": 1.17}, "list_of_orders": [{"order": "parallel spins (1.6 μB on only half of the Mn)", "energy_meV_per_magnetic_atom": -14.2}, {"order": "parallel spins (1.0 μB on Mn)", "energy_meV_per_magnetic_atom": 0}, {"order": "spins opposed in 2/3 of the Mn–Mn pairs at 4.52 Å and none at 6.39 Å (0.3 μB on Mn)", "energy_meV_per_magnetic_atom": 56}, {"order": "spins opposed in 7/12 of the Mn–Mn pairs at 4.52 Å and half at 6.39 Å (0.2 μB on Mn)", "energy_meV_per_magnetic_atom": 57}]}, "ground_state": {"method": "r²SCAN", "program": "dft", "energy_above_hull_meV_per_atom": 104}, "notes_on_the_results": {"notes": ["By their coarse meshes of k-points, the list's energies can be several meV off.", "The polarisation is averaged over about 0.1 eV, and is negative since it favours the minority spin.", "This is the lowest state found from nine collinear starts. The list's distances and energies, per magnetic atom, are from rougher runs with fewer k-points, on the structure relaxed from parallel spins. With the two compared states relaxed and with the full k-points, none of them lies lower. The list leaves out further states, from +58 up. The atoms that count as magnetic here are half of the Mn.", "In its magnetic order, a distortion strains the crystal by up to 1.3% and shifts atoms by up to 0.06 Å, which is averaged out in the structure that is given."]}}